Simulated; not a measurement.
{"formula": "CeCoIn5", "space_group": "P4/mmm", "property": "the thermal expansion, the Grüneisen parameter, and the volume and bulk modulus when warm", "method": {"name": "quasi-harmonic phonons, starting from the crystal as relaxed in r²SCAN", "program": "The DFT code; the learned potential PET-OMat", "settings": {"functional": "PBEsol", "axes": false}, "run_in": "PBEsol", "in_general": "Phonons at a few wavevectors are calculated with the crystal pulled and pushed, after relaxing it in the chosen functional. Grüneisen's relation gives the expansion, at the volume of 0 K. Further anharmonicity and magnetic disorder are left out. For 50 simple crystals at 300 K, PBEsol and r²SCAN were typically 5–10% off measurement, and one time in ten a quarter off (Adachi, 2009; Corruccini and Gniewek, 1961; others). The DFT code gives the forces and stresses. Our own scripts take the compliance and the phonons by finite differences, and sum over the modes. Learned potentials, on structures that they relaxed, usually guide the choice of wavevectors and swelling."}, "values": {"mean_linear_thermal_expansion_at_300_K_by_PBEsol_in_10⁻⁶/K": null, "mean_linear_thermal_expansion_from_300_to_1000_K_by_PBEsol_in_10⁻⁶/K": null, "mean_Grüneisen_parameter_at_300_K_by_PBEsol": null, "thermal_pressure_coefficient_at_300_K_by_PBEsol_in_MPa/K": null, "Reuss_bulk_modulus_at_300_K_by_PBEsol_in_GPa": null, "heat_capacity_at_constant_pressure_at_300_K_by_PBEsol_in_J/(K·mol_of_atoms)": null, "volume_at_300_K_with_vibrations_by_PBEsol_in_Å³_per_atom": null, "mean_linear_thermal_expansion_at_300_K_in_the_full_quasi-harmonic_approximation_by_PBEsol_in_10⁻⁶/K": null, "share_of_the_positive_part_of_the_expansion_at_300_K_that_modes_with_a_negative_Grüneisen_parameter_cancel_by_PBEsol_in_%": null}, "structure": {"cell": {"a": 4.635, "c": 7.492}, "sites": [["Ce", "1a", 0, 0, 0], ["Co", "1b", 0, 0, 0.5], ["In", "1c", 0.5, 0.5, 0], ["In", "4i", 0, 0.5, 0.3089]], "relaxed_in": "r²SCAN", "starting_structure": "a measured one from the Crystallography Open Database"}, "notes_on_the_results": {"notes": ["Thermal expansion, quasi-harmonic to first order, in the DFT code with PBEsol, after relaxing the crystal again in that method, to 22.01 Å³ per atom. Its largest moment there is 0.52 μB, where r²SCAN gave 1.06. The expansion isn't settled, since in at least one of its runs a moment ended 1.1 μB from its value in the relaxed crystal, because either the moments are delicate or that run settled in another magnetic state."]}, "run_times": {"this_calculation": ["PBEsol single point, 12 runs (14 atoms, spin-polarised): from 42 s (36 k-points) to 80 s (288 k-points) on 4 vCPUs, summing to 13 min.", "PBEsol single point, 5 runs (28 atoms, 50 k-points, spin-polarised): 4.4 to 10 min each on 16 vCPUs, summing to 36 min.", "PBEsol single point (28 atoms, 50 k-points, spin-polarised): 3.9 min on 32 vCPUs (AMD EPYC).", "PBEsol relaxation (14 atoms, 128 k-points, spin-polarised, 5 steps): 93 s on 16 vCPUs (Intel Xeon).", "The learned potential PET-OMat, relaxation, and quasi-harmonic phonons in supercells (7-atom unit cell): 48 s on 4 vCPUs (AMD EPYC).", "PBEsol single point, with its SCF unconverged (28 atoms, 50 k-points, spin-polarised): 6.8 min on 16 vCPUs (AMD EPYC).", "Together these used 15 vCPU-hours."]}}